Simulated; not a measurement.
{"formula": "Ca5Sn2P6", "space_group": "Pbam", "property": "band gap under pressure", "method": {"name": "r²SCAN, from cells of slightly less and more volume with the shape and atoms relaxed, at 0 K", "program": "dft", "known_error": "In our tests of r²SCAN on nine mostly stiff crystals without moments, the gap's dE/d ln V was on average 1.0 eV from the measured one and its dE/dP 7 meV per GPa, though a soft crystal's error per GPa can be many times that."}, "notes": ["The slopes leave out spin–orbit coupling, which can change them."], "caution": "Some of these results are doubtful; see the notes after them.", "values": {"gap_slope_with_pressure_meV_per_GPa": -3.4, "gap_slope_with_log_volume_eV": 0.18, "least_direct_gap_slope_with_log_volume_eV": -0.74, "hydrostatic_bulk_modulus_GPa": 54.2}, "structure": {"cell": {"a": 11.554, "b": 13.368, "c": 4.018}, "sites": [["Ca", "2a", 0, 0, 0], ["Ca", "4g", 0.1196, 0.2385, 0], ["Ca", "4g", 0.125, 0.57, 0], ["Sn", "4h", 0.2162, 0.8946, 0.5], ["P", "4g", 0.1305, 0.803, 0], ["P", "4h", 0.0694, 0.3871, 0.5], ["P", "4h", 0.1699, 0.0786, 0.5]], "relaxed_in": "r²SCAN", "starting_structure": "a calculated one from the Open Quantum Materials Database"}, "ground_state": {"method": "r²SCAN", "program": "dft", "energy_above_hull_meV_per_atom": 2, "band_gap_eV": 0.85, "band_gap_with_spin_orbit_eV": 0.85, "magnetic_order": "none"}, "notes_on_the_results": {"notes": ["With 2% less and more volume (steps of 0.02 in ln V), and the shape and atoms relaxed, the pressure changes by +1.14 and −1.03 GPa, which is a bulk modulus of 54.2 GPa. Each 1% of volume changes a by 0.24%, b by 0.46% and c by 0.29%.", "The r²SCAN gap changes by −5 meV when squeezed and by +2 meV when stretched, so dE/d ln V is 0.18 eV and dE/dP is −3.4 meV per GPa. The two sides differ, so that slope is rough.", "The least direct gap changes by +12 meV when squeezed and by −17 meV when stretched, so its dE/d ln V is −0.74 eV and its dE/dP is 13.6 meV per GPa.", "A slope of under 1 eV in the volume is within the method's error, so even its sign is unsure.", "The remaining notes are on the crystal's structure and ground state.", "At its size, the gap in r²SCAN is typically 20 to 40% too narrow, by our tests, and can be under half the real one."]}, "run_times": {"this_property": ["r²SCAN relaxation in a fixed cell, 8 runs (26 atoms, 72 k-points): from 24 s (3 steps) to 47 s (6 steps) on 16 vCPUs (AMD EPYC), summing to 4.2 min.", "r²SCAN single point with band energies, 3 runs (26 atoms, 40 k-points, bands at 16 k-points): 15 to 17 s each on 16 vCPUs (AMD EPYC), summing to 49 s.", "Together these used 81 vCPU-minutes."]}}